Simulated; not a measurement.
{"formula": "TiTaAl6", "space_group": "P4/mmm", "property": "relaxed structure and formation energy", "method": {"name": "r²SCAN", "program": "dft", "known_error": "On alloys and other crystals with few anions or none in our tests, it missed measured formation enthalpies by 0.05 eV per atom and volumes by 1.5% on average. Its competing phases and elements may have used any of our builds. Put on one zero, their energies agreed within 0.13 meV per atom in nine of ten, but about one magnetic run in fifty ended in another state."}, "notes": ["A learned potential took the relaxation's first steps, and DFT finished it. No distortion of lower symmetry was looked for, except any that an order of spins or orbitals brings, so the crystal may be unstable against one.", "The values with spin–orbit coupling rest on a further run, with no atom moved. All the others leave it out.", "The hull is built from a list of measured and predicted phases of these elements, in the same method. Most of those were relaxed by a learned potential and then loosely by DFT, which in a few left the potential's cell as it was.", "In our tests the cohesive energies of 22 transition metals missed by 0.4 eV per atom on average, and a compound carries its elements' errors in proportion.", "The states at the Fermi level are averaged over about 0.1 eV.", "A label such as Al1 counts that element's sites, in the structure's order.", "The formation energy is relative to ω-Ti (lower in r²SCAN than its usual form), bcc Ta and fcc Al.", "Our list of phases has no other structure of this formula, so none was compared.", "The relaxed crystal is itself among the listed phases, one from the Materials Project."], "structure": {"cell": {"a": 3.825, "c": 8.557}, "sites": [["Ti", "1a", 0, 0, 0], ["Ta", "1d", 0.5, 0.5, 0.5], ["Al", "1b", 0, 0, 0.5], ["Al", "1c", 0.5, 0.5, 0], ["Al", "4i", 0, 0.5, 0.2491]], "relaxed_in": "r²SCAN", "before_relaxation": {"source": "a calculated one from the Materials Project", "space_group": "P4/mmm", "cell": {"a": 3.824, "c": 8.546}, "sites": [["Ti", "1a", 0, 0, 0], ["Ta", "1d", 0.5, 0.5, 0.5], ["Al", "1b", 0, 0, 0.5], ["Al", "1c", 0.5, 0.5, 0], ["Al", "4i", 0, 0.5, 0.2491]]}}, "values": {"formation_energy_eV_per_atom": -0.403, "energy_above_hull_meV_per_atom": 2, "cohesive_energy_eV_per_atom": 4.68, "band_gap_eV": 0.0, "states_at_fermi_level_per_eV_per_atom": 0.25, "unenhanced_sommerfeld_coefficient_mJ_per_K2_per_mol_of_atoms": 0.58, "density_g_per_cm3": 5.18, "volume_Å3_per_atom": 15.65, "magnetic_order": "none", "formation_energy_with_spin_orbit_eV_per_atom": -0.401, "band_gap_with_spin_orbit_eV": 0.0, "states_at_fermi_level_with_spin_orbit_per_eV_per_atom": 0.25, "dimensions_of_bonding": 3, "is_polar": false, "nearest_neighbours_Å": {"Al–Al": 2.7, "Ta–Al": 2.7, "Ti–Al": 2.7}, "neighbours": {"Ti": "12 Al (4 at 2.70 and 8 at 2.86 Å) [cuboctahedron]", "Ta": "12 Al (4 at 2.70 and 8 at 2.88 Å) [cuboctahedron]", "Al1": "4 Ta at 2.70 Å and 8 Al at 2.88 Å [cuboctahedron]", "Al2": "4 Ti at 2.70 Å and 8 Al at 2.86 Å [cuboctahedron]", "Al3": "8 Al (4 at 2.70, 2 at 2.86 and 2 at 2.88 Å), 2 Ti at 2.86 Å and 2 Ta at 2.88 Å [cuboctahedron]"}, "shortest_distances_of_other_pairs_Å": {"Ti–Ti": 3.83, "Ta–Ta": 3.83}, "lowest_mixture_of_other_formulas": [{"formula": "Ti3Ta2Al15", "space_group": "Fmmm", "share_of_atoms": 0.833, "formation_energy_eV_per_atom": -0.412, "structure_is_from": "our own calculations"}, {"formula": "TaAl3", "space_group": "I4/mmm", "share_of_atoms": 0.167, "formation_energy_eV_per_atom": -0.369, "structure_is_from": "the Materials Project"}], "energy_above_that_mixture_meV_per_atom": 2}, "notes_on_the_results": {"notes": ["No lower state came from starting with parallel or opposed spins."]}, "run_times": {"relaxation_and_ground_state": ["The learned potential PET-MAD, first guess at the structure, which DFT may not use (8 atoms): 13 s on 4 vCPUs (Intel Xeon).", "r²SCAN single point, 9 runs: from 3 s (8 atoms, 256 k-points, light settings) to 27 s (16 atoms, 128 k-points, spin-polarised, light settings) on 4 vCPUs, summing to 81 s.", "r²SCAN relaxation (8 atoms, 294 k-points, 5 steps): 6 s on 4 vCPUs (AMD EPYC 9R45).", "r²SCAN single point with band energies (8 atoms, 384 k-points, bands at 178 k-points): 8 s on 4 vCPUs (Intel Xeon 6975P-C).", "r²SCAN single point with density of states (8 atoms, 144 k-points, 1,152-point k-mesh for the density of states): 5 s on 4 vCPUs (AMD EPYC 9R45).", "r²SCAN+SOC single point with density of states (8 atoms, 144 k-points, 1,152-point k-mesh for the density of states): 21 s on 4 vCPUs (Intel Xeon Platinum 8488C).", "Together these used 8.9 vCPU-minutes."]}}